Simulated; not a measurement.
{"formula": "Rb2ZnH4", "space_group": "Pnma", "property": "relaxed structure and formation energy", "method": {"name": "r²SCAN", "program": "dft", "known_error": "On compounds other than oxides and halides in our tests, it missed measured formation enthalpies by 0.06 eV per atom and volumes by 1.6% on average. Its competing phases and elements may have used one too. Put on one zero, their energies agreed within 0.13 meV per atom in nine of ten, but about one magnetic run in fifty ended in another state."}, "notes": ["A learned potential took the relaxation's first steps, and DFT finished it. No distortion of lower symmetry was looked for, except any that an order of spins or orbitals brings, so the crystal may be unstable against one.", "The hull is built from a list of measured and predicted phases of these elements, in the same method. Most of those were relaxed by a learned potential and then loosely by DFT, which in a few left the potential's cell as it was.", "The formation energy leaves out zero-point energy, which matters with so much hydrogen.", "A label such as Rb1 counts that element's sites, in the structure's order.", "The formation energy is relative to bcc Rb, hcp Zn and H₂ molecules.", "The gap in r²SCAN is typically 20 to 30% too narrow, by our tests."], "structure": {"cell": {"a": 8.142, "b": 5.997, "c": 10.55}, "sites": [["Rb", "4c", 0.0172, 0.25, 0.185], ["Rb", "4c", 0.3407, 0.25, 0.9045], ["Zn", "4c", 0.2578, 0.25, 0.5825], ["H", "4c", 0.1949, 0.25, 0.4337], ["H", "4c", 0.459, 0.25, 0.5937], ["H", "8d", 0.1835, 0.0261, 0.652]], "relaxed_in": "r²SCAN", "before_relaxation": {"source": "a calculated one from the Materials Project", "space_group": "Pnma", "cell": {"a": 8.134, "b": 6.009, "c": 10.574}, "sites": [["Rb", "4c", 0.0156, 0.25, 0.1859], ["Rb", "4c", 0.3403, 0.25, 0.9058], ["Zn", "4c", 0.2596, 0.25, 0.5827], ["H", "4c", 0.1941, 0.25, 0.4348], ["H", "4c", 0.4613, 0.25, 0.5918], ["H", "8d", 0.186, 0.0265, 0.6528]]}}, "values": {"formation_energy_eV_per_atom": -0.325, "energy_above_hull_meV_per_atom": 0, "cohesive_energy_eV_per_atom": 2.08, "band_gap_eV": 4.58, "gap_is_direct": false, "least_direct_gap_eV": 4.63, "density_g_per_cm3": 3.1, "volume_Å3_per_atom": 18.4, "magnetic_order": "none", "dimensions_of_bonding": 3, "is_polar": false, "nearest_neighbours_Å": {"Zn–H": 1.64, "Rb–H": 2.89}, "neighbours": {"Rb1": "9 H at 2.89 to 3.16 Å", "Rb2": "11 H at 3.03 to 3.42 Å and 2 Zn at 3.40 and 3.46 Å (Zn–Rb–Zn 104°)", "Zn": "4 H (1 at 1.64 and 3 at 1.65 Å) [ZnH₄ tetrahedron]", "H1": "1 Zn at 1.65 Å and 5 Rb at 2.91 to 3.35 Å", "H2": "1 Zn at 1.64 Å and 5 Rb at 2.98 to 3.42 Å", "H3": "1 Zn at 1.65 Å and 5 Rb at 2.89 to 3.25 Å"}, "shortest_distances_of_other_pairs_Å": {"Rb–Rb": 3.96}, "lowest_mixture_of_other_formulas": [{"formula": "Rb3ZnH5", "space_group": "I4/mcm", "share_of_atoms": 0.643, "formation_energy_eV_per_atom": -0.31, "structure_is_from": "the Materials Project"}, {"formula": "RbZnH3", "space_group": "P2_1/c", "share_of_atoms": 0.357, "formation_energy_eV_per_atom": -0.226, "structure_is_from": "Alexandria"}], "energy_above_that_mixture_meV_per_atom": -45}, "notes_on_the_results": {"notes": ["Learned potentials relaxed some other structures of this formula and put them higher, and DFT didn't calculate them. The nearest is in space group Cmcm, and is estimated to lie about 105 meV per atom higher.", "The relaxed crystal is itself among the listed phases, one from the Materials Project, and the Materials Project or the COD lists a sample in its space group.", "No moments survive from a start with parallel spins.", "The band gap is indirect, from a point near k = (0, 0.2, 0) to a point near k = (0.25, 0, 0). At their nearest, the two edges' k-points lie 0.28 Å⁻¹ apart. The least direct gap lies at a point near k = (0, 0.34, 0.02). Here k is in the reciprocal axes of the conventional cell."]}, "run_times": {"relaxation_and_ground_state": ["r²SCAN single point (28 atoms, 24 k-points, spin-polarised): 36 s on 4 vCPUs (AMD EPYC).", "r²SCAN single point (28 atoms, 80 k-points): 8 s on 16 vCPUs (AMD EPYC).", "r²SCAN relaxation (28 atoms, 24 k-points, 4 steps): 7 s on 16 vCPUs (AMD EPYC).", "r²SCAN single point with band energies, 5 runs (28 atoms, 24 k-points): from 6 s (bands at 10 k-points) to 13 s (bands at 47 k-points) on 16 vCPUs (AMD EPYC), summing to 47 s.", "Together these used 19 vCPU-minutes."]}}